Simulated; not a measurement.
{"material": "amorphous Zn₇₁Si₂₉ oxide", "family": "amorphous oxide semiconductors", "design": {"base": "Zn", "second": "Si", "second_percent": 29, "third": null, "third_percent": 0, "fourth": null, "fourth_percent": 0}, "nominal_atomic_percent": {"O": 56.33, "Si": 12.66, "Zn": 31.0}, "method": "One cell of this glass, which learned potentials quenched from the melt and DFT then relaxed. One cell's values scatter about the glass's. Springs kept the hot anions from pairing. So fast a quench leaves more disorder than a real glass has, and the composition may really crystallise or unmix. VASP then calculated the cells in r²SCAN+rVV10 at one k-point, without spin. A cell counts as relaxed if no force is over 0.15 eV/Å. A learned potential proposes how the ions follow a strain or a field, and directions in which it slides are pinned. That can leave one cell's modulus a fifth too high. The moduli are Voigt's averages, an upper bound. Neighbours are counted within 1.32 times the cation's usual distance to its three nearest anions, and their means are over the cations. The mean bond length averages each kind of bond's median. The formation energy is from the elements' crystals and molecules, whose runs had their own cutoff and k-meshes, with no correction. The electrons' responses are plain r²SCAN's. ε∞ is from our DFT code, by perturbation theory on a 3×3×3 mesh, with the cells as VASP had relaxed them. The ions' part of κ is VASP's, with Born charges from a finite field at one k-point. The spectrum is VASP's, of independent electrons on a 3×3×3 mesh, with the empty bands raised by HSE06's shift. Tauc's line is fitted where α is 30,000 to 200,000 per cm, and no gap is given where it ends well below the cells' lowest transitions. The index is at 633 nm, from our DFT code's ε∞, with that spectrum's dispersion.", "check_against_measurements": {"summary": "Against measurements on dense films and bulk glasses of oxides and oxynitrides, this method's mean error, and its root-mean-square error in a change, were: density 1% low and 5% (45 cases); Young's modulus 18% low and 21% (29 cases); index 1% high and 3% (34 cases); dielectric constant κ 3% low and 37% (76 cases); Tauc gap 13% low and 23% (31 cases, and 1 with no value). Over amorphous materials of all sorts, they were 1% high and 2% for 50 bond lengths, and 1% high and 13% for 53 coordination numbers. No formation energy or thermal conductivity was compared. Those cases had ε∞ from VASP's finite field at one k-point, so the index and κ with our DFT code's ε∞ haven't been compared with measurements.", "properties": {"density": {"bar": "met", "least_change_taken_as_resolved": "12%"}, "Young's modulus": {"bar": "missed, with an error in a change of 21% (23% among films), against a bar of 11% and 64% for predicting no change", "least_change_taken_as_resolved": "26%"}, "refractive index": {"bar": "missed, with an error in a change of 4.1% among films, against a bar of 3.5% and 19% for predicting no change", "least_change_taken_as_resolved": "7%"}, "dielectric constant κ": {"bar": "missed, with an error in a change of 37% (45% among films), against a bar of 15% and 90% for predicting no change", "least_change_taken_as_resolved": "57%"}, "mean bond length": {"bar": "missed, with an error in a change of 2.7% among films, against a bar of 2% and 22% for predicting no change", "least_change_taken_as_resolved": "4%"}, "mean coordination number": {"bar": "missed, with an error in a change of 13% (15% among films), against a bar of 10% and 69% for predicting no change", "least_change_taken_as_resolved": "17%"}}}, "atoms_in_the_cell": {"O": 58, "Si": 13, "Zn": 32}, "density_g_per_cm3": 4.472, "youngs_modulus_gpa": 89.72, "mean_coordination": 4.2, "mean_bond_length_angstrom": 1.891, "formation_energy_ev_per_atom": -2.114, "static_dielectric_constant": 10.284, "refractive_index": 1.819, "bulk_modulus_gpa": 81.73, "shear_modulus_gpa": 34.061, "electronic_dielectric_constant": 3.226, "hse06_gap_between_levels_at_gamma_ev": 3.838, "failures": [], "structure_from_the_learned_potential": {"cubic_cell_side_angstrom": 10.87, "positions_angstrom": {"O": [[3.682, 3.616, 7.976], [10.072, 10.075, 8.105], [1.605, 1.971, 7.686], [3.516, 7.394, 10.366], [0.758, 7.527, 9.59], [5.29, 1.93, 4.567], [3.97, 2.634, 1.434], [3.744, 5.228, 0.817], [2.909, 2.307, 10.016], [3.179, 0.351, 5.357], [2.478, 3.81, 5.25], [5.568, 2.385, 10.126], [4.062, 0.971, 8.092], [8.715, 5.313, 6.32], [7.475, 7.578, 1.928], [10.616, 8.007, 2.265], [10.176, 4.11, 4.355], [1.925, 6.991, 1.597], [1.047, 1.582, 4.042], [8.161, 8.828, 5.699], [0.161, 10.359, 5.657], [6.507, 2.721, 7.094], [6.922, 10.397, 8.61], [6.95, 4.967, 1.462], [8.827, 1.071, 10.469], [3.719, 7.68, 5.465], [5.211, 5.431, 9.228], [9.449, 2.079, 1.973], [5.587, 10.643, 6.128], [9.663, 3.171, 7.613], [10.256, 5.67, 8.335], [6.487, 9.717, 0.602], [5.985, 7.143, 4.339], [8.623, 1.33, 4.686], [0.029, 7.938, 6.57], [0.06, 0.107, 0.908], [2.021, 8.958, 3.422], [10.031, 5.603, 0.753], [8.575, 9.915, 3.179], [1.972, 6.275, 7.587], [1.815, 9.468, 7.554], [8.933, 8.823, 0.068], [1.201, 6.586, 4.145], [6.6, 1.634, 1.895], [7.491, 3.966, 4.272], [4.859, 5.282, 6.041], [8.771, 6.33, 3.993], [4.587, 4.456, 3.102], [6.786, 7.397, 10.236], [4.439, 7.48, 2.063], [4.291, 9.071, 8.599], [5.956, 7.466, 7.013], [4.908, 10.286, 3.579], [7.792, 4.772, 8.788], [4.295, 0.285, 0.303], [0.076, 2.596, 10.676], [1.513, 4.937, 9.762], [1.872, 4.122, 2.224]], "Si": [[9.086, 4.633, 7.854], [1.177, 7.647, 2.903], [4.758, 0.42, 4.879], [8.779, 4.864, 4.694], [10.108, 1.447, 0.617], [5.157, 6.88, 5.73], [0.867, 6.103, 8.807], [3.411, 6.868, 0.982], [3.06, 2.181, 8.389], [0.25, 9.511, 7.06], [4.218, 1.868, 0.02], [3.467, 4.07, 1.967], [7.39, 8.375, 0.5]], "Zn": [[8.703, 5.924, 2.013], [5.88, 6.243, 2.562], [1.768, 2.007, 5.725], [3.595, 10.191, 7.118], [0.581, 4.333, 0.609], [6.869, 5.402, 10.403], [8.756, 10.235, 9.416], [9.18, 10.392, 5.095], [1.798, 7.387, 5.899], [6.03, 1.092, 7.842], [5.232, 7.363, 8.932], [3.452, 4.866, 9.647], [2.444, 8.518, 9.173], [5.337, 10.058, 9.861], [4.443, 3.648, 4.886], [10.187, 2.225, 3.812], [9.221, 7.268, 6.039], [7.67, 8.23, 3.827], [6.754, 9.26, 6.976], [0.061, 2.472, 8.772], [1.497, 10.634, 4.181], [6.464, 3.434, 2.589], [1.179, 4.614, 4.001], [8.049, 0.856, 2.841], [7.174, 1.8, 10.867], [10.463, 7.406, 0.264], [5.914, 4.292, 7.881], [3.985, 8.54, 3.667], [2.963, 4.898, 6.744], [7.265, 2.352, 5.466], [5.463, 10.842, 1.852], [9.877, 9.717, 1.784]]}}, "structure_relaxed_by_dft": {"cubic_cell_side_angstrom": 10.792, "positions_angstrom": {"O": [[3.578, 3.56, 7.889], [10.187, 10.481, 8.136], [1.54, 1.857, 7.57], [3.504, 7.41, 10.322], [0.703, 7.51, 9.53], [5.292, 1.955, 4.409], [3.961, 2.618, 1.422], [3.733, 5.196, 0.826], [2.841, 2.297, 9.953], [3.195, 0.387, 5.273], [2.467, 3.814, 5.207], [5.502, 2.32, 10.003], [3.99, 0.921, 8.074], [8.655, 5.265, 6.332], [7.441, 7.488, 1.904], [10.536, 7.969, 2.291], [10.119, 4.117, 4.343], [1.913, 6.921, 1.644], [1.094, 1.619, 3.916], [8.1, 8.816, 5.659], [0.192, 10.355, 5.594], [6.279, 2.731, 6.936], [6.893, 10.355, 8.547], [6.891, 4.852, 1.489], [8.751, 1.041, 10.371], [3.717, 7.715, 5.531], [5.172, 5.361, 9.193], [9.407, 2.129, 1.888], [5.594, 10.65, 6.069], [9.503, 2.999, 7.468], [10.212, 5.503, 8.314], [6.446, 9.608, 0.557], [5.924, 7.107, 4.315], [8.621, 1.351, 4.622], [10.666, 8.036, 6.733], [0.094, 0.111, 0.882], [2.05, 8.929, 3.397], [9.973, 5.505, 0.787], [8.489, 9.86, 3.113], [1.926, 6.297, 7.547], [1.832, 9.405, 7.461], [8.9, 8.742, 0.033], [1.187, 6.619, 4.224], [6.553, 1.601, 1.837], [7.431, 3.957, 4.276], [4.805, 5.276, 6.055], [8.707, 6.324, 4.008], [4.521, 4.443, 3.128], [6.797, 7.28, 10.128], [4.433, 7.435, 2.064], [4.3, 8.967, 8.463], [6.027, 7.385, 6.983], [4.94, 10.193, 3.543], [7.748, 4.604, 8.774], [4.215, 0.24, 0.298], [0.055, 2.51, 10.399], [1.559, 4.971, 9.762], [1.825, 4.077, 2.197]], "Si": [[9.039, 4.479, 7.824], [1.177, 7.623, 2.93], [4.774, 0.459, 4.792], [8.717, 4.854, 4.697], [10.062, 1.447, 0.547], [5.136, 6.859, 5.732], [0.854, 6.063, 8.786], [3.39, 6.828, 0.993], [2.954, 2.127, 8.317], [0.259, 9.614, 7.049], [4.154, 1.826, 0.013], [3.424, 4.039, 1.976], [7.361, 8.274, 0.474]], "Zn": [[8.63, 5.813, 2.029], [5.831, 6.149, 2.562], [1.758, 2.017, 5.641], [3.621, 10.103, 6.997], [0.544, 4.187, 0.51], [6.827, 5.285, 10.366], [8.691, 10.138, 9.347], [9.144, 10.318, 4.99], [1.727, 7.486, 5.96], [5.95, 1.154, 7.871], [5.225, 7.281, 8.878], [3.449, 4.723, 9.606], [2.446, 8.436, 9.077], [5.267, 9.956, 9.775], [4.453, 3.625, 4.942], [10.158, 2.267, 3.711], [9.066, 7.23, 6.121], [7.616, 8.177, 3.794], [6.672, 9.237, 6.921], [10.565, 1.793, 8.487], [1.545, 10.615, 4.069], [6.328, 3.341, 2.659], [1.183, 4.645, 3.971], [8.017, 0.897, 2.791], [7.133, 1.846, 10.777], [10.421, 7.304, 0.325], [5.88, 4.315, 7.794], [4.009, 8.467, 3.68], [2.879, 4.899, 6.712], [7.319, 2.336, 5.494], [5.446, 10.723, 1.807], [9.805, 9.66, 1.741]]}}, "run_times": ["r²SCAN response to a field in our DFT code, 4 runs (101 to 103 atoms): 27 to 34 s each on one H100."]}